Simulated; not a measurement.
{"title": "On fluorinated monoclinic ZrO₂(-111), with 18.0 F per nm², one Zr atom takes 2 PMe₃", "sort": "ligand addition", "process": "A model of a step in thermal atomic layer etching. Materials and reagents are varied systematically, so this pair needn't be a known or workable etch.", "surface": "fluorinated monoclinic ZrO₂(-111), with 18.0 F per nm². The reacting atom is one of the top Zr atoms, chosen for its bonds to F. As prepared it has 5 F and 3 O as neighbours, of which 1 F is terminal. But the starting surface here is a rebuilt form that a search found, 0.85 eV below the prepared one in r²SCAN+rVV10, in which the Zr atom has already come out onto the surface, 6.4 Å from its site, and has 6 F as neighbours. An O and an F have also traded sites 8 Å from that atom, which gives 0.2 eV of that gain.", "notation": "Each energy is that of its equation's right side less the left, so it's negative where energy is released. What isn't in square brackets is a gas. PMe₃ is trimethylphosphine.", "series": [{"series": "On fluorides and fluorinated surfaces, a metal atom takes 2 PMe₃", "what_changes": "the surface", "here": "fluorinated monoclinic ZrO₂(-111), with 18.0 F per nm²"}, {"series": "On fluorinated monoclinic ZrO₂(-111), with 18.0 F per nm², one Zr atom takes 2 of a neutral base", "what_changes": "the ligand", "here": "PMe₃"}, {"series": "On fluorinated monoclinic ZrO₂(-111), with 18.0 F per nm², one Zr atom takes one PMe₃ after another", "what_changes": "their number", "here": 2}], "method": {"slab": "The slab was cut from the bulk crystal, with 3 trilayers, of which the lowest is held. Some of the top layer's O were each exchanged for two F, at places that were sought with the learned potential PET-MAD and ranked in r²SCAN+rVV10. That layer is an oxyfluoride, with about a quarter of the F below the surface. Its back has the same ending, which is held too. For this record DFT relaxed all but the 48 held atoms of the slab's 132 (Zr₃₆O₄₈F₄₈), in a periodic cell of 11.97 by 12.18 Å at 114° (1.33 nm²) that is 30 Å high.", "dft": "Plane-wave PAW DFT in our DFT code, with a cutoff of 570 eV (around which the plane waves fade out), the Γ point alone, Gaussian smearing of 0.02 eV and a dipole correction. Each gas is one molecule in a box, at the same cutoff. Structures were converged on r²SCAN+rVV10's own forces, to 0.03 eV/Å unless a doubt says otherwise, by our optimiser, in which a learned potential only chooses the next point. Each energy is then a single point with a search for lower electronic states, magnetic ones included. The values in HSE06-D3(BJ), rev-vdW-DF2, RPBE and ωB97M-V are such single points on r²SCAN+rVV10's structures, and not those methods' own minima or saddles. RPBE has no dispersion term, so can put a state that dispersion binds, as it does a large adsorbed molecule, far too high.", "search": "Each changed surface was searched with the potential PET-MAD-S 1.6, learned from r²SCAN without spin, with D3(BJ) added, in 528 to 768 relaxations from random starts, short hot dynamics, ligands placed anew and hops of anions. Only forms in which every ligand is whole and bonded to the reacting atom, and no other metal atom has moved by over 1.6 Å, were counted. Those counts include a deeper search, from new starts and with more moves of anions, for the starting surface, the surface with 1 PMe₃ on its Zr atom and the surface without its Zr atom and 4 F. The prepared surface stays the start unless DFT puts another form over 0.1 eV lower. For the surface with 1 PMe₃ on its Zr atom, DFT also relaxed a form that was found from another start, or on the matching slab of Hf. A further search began from a form of the state before that DFT had relaxed. The vacancy was also searched without the limit on moves, which found nothing over 0.1 eV below the given form. More starts were then made from these states' forms and their relatives' (with other ligands, or more or fewer, on this slab or a like one), and most were first relaxed and ranked with a second learned potential. Such a start led DFT to the given form of [the starting surface], [the surface with 1 PMe₃ on its Zr atom] and [the surface without its Zr atom and 4 F]. This record's counts and times leave out that ranking, and the starts that weren't kept. Molecules' shapes and spins were searched with the learned potential OrbMol-v2. DFT relaxed the lowest one or few of each, and its own lowest is given. A lower form may exist."}, "known_errors": ["This sort of step hasn't been checked against measurements on surfaces.", "A search with twice the effort and another seed led DFT to a form of one of the changed surfaces over 0.1 eV lower in 11 of 46 repeated cases (by up to 1.33 eV). Those repeats were made without any deeper search. On halides, slabs with 1.5 to 2.1 times the atoms changed 12 cases' energies by 0.076 eV on average (2.1% of their mean size), and by at most 0.22. VASP, on the same structures and where it found the same total moments, changed 26 cases' energies by 0.035 eV on average (1.3% of their mean size), and by at most 0.18. A finer k-mesh changed 24 cases' energies by 0.007 eV on average (0.2% of their mean size), and by at most 0.08.", "With two or more ligands on the atom, one search alone can miss a far lower form. ", "Molecules and crystals passed our check of the changes between like cases, against measured or tabulated enthalpies, which include the vibrations that these energies lack. r²SCAN+rVV10's mean errors, with their shares of the enthalpies' mean size, were 0.17 eV (5%) for 19 sublimations of halides, 0.10 eV (9%) for 13 gaseous dimers and adducts, 0.31 eV (33%) for 9 gas reactions that each exchange two to four F for Cl (half of it from InF₃ alone) and 0.33 eV (35%) for 4 reactions that form gaseous acetylacetonates. In the first two groups its values mostly lie above the enthalpies. On r²SCAN+rVV10's structures the four shares were 4, 8, 50 and 52% in HSE06-D3(BJ); 11, 10, 39 and 46% in rev-vdW-DF2; 43, 42, 41 and 53% in RPBE; 4, 5, 35 and 24% in ωB97M-V.", "Energies are electronic ones, extrapolated to no smearing, with no zero-point, thermal or entropy terms and no spin–orbit coupling. They hold for this slab and coverage, and the slab's size wasn't varied for this case.", "These are differences between minima. No barrier was calculated, nor any decomposition of the ligands, and each gas is the one written molecule, though some would condense or form larger ones."], "doubts": ["Some of these results are doubtful; see the notes after them."], "values": [{"quantity": "energy for the atom to leave as its plain halide", "definition": "[the starting surface] → [the surface without its Zr atom and 4 F] + ZrF₄", "eV": {"r²SCAN+rVV10": 2.66, "HSE06-D3(BJ)": 2.46, "rev-vdW-DF2": 2.09, "RPBE": 0.89, "ωB97M-V": 2.71}, "agreement": "The 4 methods with dispersion agree on the sign, and span 0.62 eV, or 23% of r²SCAN+rVV10's value. RPBE, without dispersion, has the same sign as r²SCAN+rVV10."}, {"quantity": "energy of the whole removal from this site", "definition": "[the starting surface] + 2 PMe₃ → [the surface without its Zr atom and 4 F] + ZrF₄(PMe₃)₂", "eV": {"r²SCAN+rVV10": 1.0, "HSE06-D3(BJ)": 0.83, "rev-vdW-DF2": 0.69, "RPBE": 0.23, "ωB97M-V": 1.13}, "agreement": "The 4 methods with dispersion agree on the sign, and span 0.44 eV, or 44% of r²SCAN+rVV10's value. RPBE, without dispersion, has the same sign as r²SCAN+rVV10."}], "notes": ["In 144 relaxations, from the site as it was prepared, the potential found no minimum for the Zr atom with 2 PMe₃ on it, or for a state on the way to it. Most often a ligand was no longer bonded to the reacting atom. So the values that need it aren't given.", "In the search for the surface with 1 PMe₃ on its Zr atom, the learned potential met a form 0.24 eV below the given one, in which a ligand broke up or bonded to another atom than a metal's, and which DFT didn't calculate. That form was passed over, so the state may be metastable.", "With 1 PMe₃, 1 of the surface's own O has changed site. That state's energy includes this, on which the methods can differ much.", "With 1 PMe₃, the Zr atom has moved 6.7 Å from its place in the rebuilt surface."], "states": {"about": "All of these are r²SCAN+rVV10's, unless a key names another method. An atom's number is its place in the cell, and a bonded neighbour is any atom within about 1.3 times the sum of the covalent radii. A slab's gap and edges are those of the whole thin slab at its k-points, surface states and underside included, so they aren't the material's own. Where a molecule has no bound empty level, its LUMO is a state of its box. The dipole is the whole cell's, and is positive where its positive end is on top. Numbers differ from state to state. Positions are those of the reacting atom, its ligands and their bonded neighbours, or of the atoms around a vacancy, with the vacuum along +z.", "each": [{"state": "the starting surface", "formula": "Zr₃₆O₄₈F₄₈", "other_starts_relaxed_by_dft_lie_higher_by_eV": [0.19, 0.33, 0.33, 0.37, 0.37, 0.43, 0.43, 0.85], "bonded_neighbours_Å": {"Zr112": "F128 1.89, F131 1.89, F95 1.90, F124 2.22, F130 2.22, F127 2.24"}, "bonds_that_tie_it_to_the_surface_Å": {"Zr112": [2.22, 2.22, 2.24]}, "bader_charges_e": {"Zr112": 2.82}, "gap_eV": {"r²SCAN+rVV10": 4.6, "HSE06-D3(BJ)": 5.74}, "band_edges_from_the_vacuum_eV": {"r²SCAN+rVV10": {"highest_filled": -9.79, "lowest_empty": -5.18}, "HSE06-D3(BJ)": {"highest_filled": -10.65, "lowest_empty": -4.91}}, "dipole_e_Å": -0.2, "positions_Å": "F95 0.27 -3.77 18.82; Zr112 -0.48 -2.16 18.16; F124 -1.20 -0.70 16.65; F127 0.88 -2.41 16.40; F128 -1.99 -1.82 19.26; F130 -1.85 -3.40 16.92; F131 0.73 -0.84 18.77"}, {"state": "the surface with 1 PMe₃ on its Zr atom", "formula": "Zr₃₆PC₃H₉O₄₈F₄₈", "other_starts_relaxed_by_dft_lie_higher_by_eV": [0.13, 0.41, 0.41, 0.51, 0.86, 1.05, 1.11, 1.16, 1.16, 1.16], "bonded_neighbours_Å": {"Zr112": "F101 1.90, F129 1.90, F132 2.09, F128 2.14, F125 2.15, P133 2.76"}, "bonds_that_tie_it_to_the_surface_Å": {"Zr112": [2.09, 2.14, 2.15]}, "ligands'_bonds_to_metal_atoms_Å": ["PMe₃: P133–Zr112 2.76"], "rise_from_its_starting_place_Å": -0.13, "bader_charges_e": {"Zr112": 2.75, "P133": 1.66, "sum over the ligands": 0.25}, "gap_eV": {"r²SCAN+rVV10": 3.54, "HSE06-D3(BJ)": 4.4}, "dipole_e_Å": 0.82}, {"state": "PMe₃", "formula": "PC₃H₉", "bader_charges_e": {"P1": 1.6}}, {"state": "the surface without its Zr atom and 4 F", "formula": "Zr₃₅O₄₈F₄₄", "other_starts_relaxed_by_dft_lie_higher_by_eV": [0.06, 0.09, 0.1, 0.12, 0.15, 1.17, 1.21, 1.3, 1.33, 1.37], "bonded_neighbours_Å": {"F123": "Zr105 1.89", "F126": "Zr111 1.89", "F121": "Zr102 1.89", "Zr105": "F123 1.89, F99 2.23, O92 2.12, O109 2.15, O89 2.19, O86 2.23, O79 2.25", "F124": "Zr106 1.90", "Zr112": "F127 1.88, F117 2.12, F100 2.24, F114 2.41, O85 2.06, O109 2.15, O89 2.16", "Zr106": "F124 1.90, F119 2.19, O88 2.11, O108 2.13, O85 2.16, O91 2.25, O80 2.30"}, "gap_eV": {"r²SCAN+rVV10": 4.55, "HSE06-D3(BJ)": 5.69}, "dipole_e_Å": 0.01, "positions_Å": "Zr105 8.45 9.46 14.56; Zr106 14.61 13.20 14.60; Zr112 11.37 10.92 15.24; F121 5.50 10.90 16.69; F123 8.24 9.57 16.44; F124 14.81 12.93 16.47; F126 4.81 7.33 17.01"}, {"state": "ZrF₄(PMe₃)₂", "formula": "ZrP₂C₆H₁₈F₄", "bonded_neighbours_Å": {"Zr1": "F5 1.93, F4 1.93, F2 1.96, F3 1.97, P19 2.86, P6 2.86"}, "bader_charges_e": {"Zr1": 2.69, "F2": -0.75, "F3": -0.75, "F4": -0.72, "F5": -0.72, "P6": 1.66, "P19": 1.66}, "homo_lumo_gap_eV": {"r²SCAN+rVV10": 4.85, "HSE06-D3(BJ)": 5.75}, "positions_Å": "Zr1 11.05 8.24 10.73; F2 9.75 6.78 10.61; F3 11.47 10.14 10.42; F4 11.45 8.14 12.62; F5 12.51 7.44 9.75; P6 8.77 9.69 11.65; C7 9.24 10.45 13.24; C8 7.19 8.87 12.04; C9 8.27 11.15 10.67; H10 9.49 9.67 13.95; H11 8.44 11.08 13.64; H12 10.14 11.06 13.08; H13 6.47 9.55 12.48; H14 7.38 8.04 12.73; H15 6.77 8.44 11.12; H16 7.81 10.83 9.73; H17 7.56 11.77 11.21; H18 9.16 11.72 10.43; P19 9.88 8.48 8.13; C20 10.65 7.20 7.08; C21 8.11 8.07 8.00; C22 10.05 10.00 7.14; H23 10.51 6.23 7.56; H24 11.72 7.39 7.02; H25 10.21 7.19 6.08; H26 7.79 7.96 6.96; H27 7.50 8.85 8.47; H28 7.93 7.14 8.54; H29 9.65 9.87 6.13; H30 11.10 10.26 7.08; H31 9.53 10.82 7.64"}, {"state": "ZrF₄", "formula": "ZrF₄", "bonded_neighbours_Å": {"Zr1": "F5 1.90, F3 1.90, F2 1.90, F4 1.90"}, "bader_charges_e": {"Zr1": 2.75, "F5": -0.69}}]}, "notes_on_the_results": {"doubts": ["In the surface with 1 PMe₃ on its Zr atom, 5 atoms that lay over 6 Å from the site have moved by over 0.9 Å, so its energy includes a wider rearrangement, and may depend on the cell."]}, "run_times": ["r²SCAN+rVV10 relaxation in our DFT code, with the learned potential PET-MAD choosing the steps, 41 runs (127 to 145 atoms): 41 to 286 s each on 16 vCPUs (AMD EPYC, AMD EPYC 9755, Intel Xeon).", "r²SCAN+rVV10 single point in our DFT code, with a search for lower electronic states, 41 runs (127 to 145 atoms): 79 to 359 s each on 16 vCPUs (AMD EPYC, AMD EPYC 9755, Intel Xeon, Intel Xeon 6975P-C).", "search for low forms with the learned potential PET-MAD and D3(BJ), 10 runs (127 to 145 atoms): 838 to 5,855 s each on 16 vCPUs (AMD EPYC, Intel Xeon).", "search for low forms with the learned potential PET-MAD and D3(BJ), 2 runs (132 atoms): 2,909 to 4,368 s each on 32 vCPUs (AMD EPYC, Intel Xeon).", "rev-vdW-DF2 single point in our DFT code, with a search for lower electronic states, 4 runs (127 to 145 atoms): 92 to 159 s each on 16 vCPUs (AMD EPYC 9755).", "RPBE single point in our DFT code, with a search for lower electronic states, 4 runs (127 to 145 atoms): 79 to 105 s each on 16 vCPUs (AMD EPYC 9755).", "HSE06-D3(BJ) single point in our DFT code, with a search for lower electronic states, 4 runs (127 to 145 atoms): 18 to 28 s each on one H100.", "ωB97M-V single point in our DFT code, with a search for lower electronic states, 4 runs (127 to 145 atoms): 46 to 61 s each on one H100.", "search for a molecule's low forms with the learned potential OrbMol-v2, 3 runs (5 to 31 atoms): 13 to 133 s each on 8 vCPUs (AMD EPYC, Intel Xeon).", "r²SCAN+rVV10 relaxation of a molecule in our DFT code, with the learned potential OrbMol-v2 choosing the steps, 3 runs (5 to 31 atoms): 17 to 100 s each on 16 vCPUs (AMD EPYC, Intel Xeon).", "r²SCAN+rVV10 single point of a molecule in our DFT code, with a search for lower electronic states, 2 runs (5 to 13 atoms): 38 to 44 s each on 8 vCPUs (AMD EPYC).", "rev-vdW-DF2 single point of a molecule in our DFT code, with a search for lower electronic states, 2 runs (5 to 13 atoms): 20 to 22 s each on 8 vCPUs (AMD EPYC).", "RPBE single point of a molecule in our DFT code, with a search for lower electronic states, 2 runs (5 to 13 atoms): 12 to 13 s each on 8 vCPUs (AMD EPYC).", "HSE06-D3(BJ) single point of a molecule in our DFT code, with a search for lower electronic states (13 atoms): 32 s on 8 vCPUs (AMD EPYC).", "ωB97M-V single point of a molecule in our DFT code, with a search for lower electronic states (13 atoms): 83 s on 8 vCPUs (AMD EPYC).", "r²SCAN+rVV10 single point of a molecule in our DFT code, with a search for lower electronic states (31 atoms): 91 s on 16 vCPUs (Intel Xeon).", "rev-vdW-DF2 single point of a molecule in our DFT code, with a search for lower electronic states (31 atoms): 72 s on 16 vCPUs (AMD EPYC 9755).", "RPBE single point of a molecule in our DFT code, with a search for lower electronic states (31 atoms): 20 s on 16 vCPUs (AMD EPYC).", "HSE06-D3(BJ) single point of a molecule in our DFT code, with a search for lower electronic states (31 atoms): 132 s on 16 vCPUs (AMD EPYC).", "ωB97M-V single point of a molecule in our DFT code, with a search for lower electronic states (31 atoms): 837 s on 16 vCPUs (Intel Xeon).", "HSE06-D3(BJ) single point of a molecule in our DFT code, with a search for lower electronic states (5 atoms): 12 s on one H200.", "ωB97M-V single point of a molecule in our DFT code, with a search for lower electronic states (5 atoms): 14 s on one H200."]}